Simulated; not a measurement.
{"series": "recombinative desorption, as the crystal changes (reaction: F* + H* → HF(g); face: (111); cover of the other sites: H; site: two neighbouring top atoms)", "what_changes": "the crystal", "about": "These values are gathered from the members' own records, and the series may have further members that aren't given here. A pair of members is compared in the methods that have both. The methods disagree on it if two put it in opposite orders, each by more than any stated margin, and it's otherwise too close to tell if one is within that margin. Signs are counted likewise. A percentage is null where the mean size is within the margin. Agreement between methods doesn't show that they're right.", "quantities": [{"quantity": "the reaction energy, in eV", "methods_and_checks": ["Plane-wave PAW DFT on slabs in the DFT code, with no zero-point terms. A learned potential proposed the structures, r²SCAN+rVV10 converged them, and any other method is a single point on those. This sort of step missed our check against measurements. Against 6 measured barriers to the desorption of H₂ from Si, Ge and diamond, and of HCl and HBr from Ge, with zero-point terms added and the lowest of our mechanisms for each, r²SCAN+rVV10 was off by 0.33 eV on average (15% of their mean size), and too high in 4. On the same structures the error was 0.34 eV (15%) in HSE06-D3(BJ), 0.43 eV (19%) in rev-vdW-DF2, 0.49 eV (21%) in RPBE. Of 8 differences over 0.3 eV between those cases, r²SCAN+rVV10 had the right sign in 8, and was off by 0.63 eV (39%) on average. Most of the references rest on desorption peaks with an assumed prefactor, and are uncertain by about 15%. The largest misses, on diamond, are each for one mechanism. RPBE has no dispersion term, so can put a state that dispersion binds, as it does a large adsorbed molecule, far too high. The methods' agreement is therefore also counted without it."], "members": [{"member": "Ge, at two neighbouring top atoms (Ge–F and Ge–H)", "r²SCAN+rVV10": 2.07, "HSE06-D3(BJ)": 1.93, "rev-vdW-DF2": 1.6, "RPBE": 1.41}, {"member": "Si, at two neighbouring top atoms (Si–F and Si–H)", "r²SCAN+rVV10": 3.34, "HSE06-D3(BJ)": 3.17, "rev-vdW-DF2": 3.27, "RPBE": 2.96}], "agreement": {"margin": 0.03, "all methods but RPBE": {"on_each_member's_sign": {"agree": 2, "disagree": 0}, "on_each_pair's_order": {"agree": 1, "disagree": 0}}, "all methods": {"on_each_member's_sign": {"agree": 2, "disagree": 0}, "on_each_pair's_order": {"agree": 1, "disagree": 0}}, "HSE06-D3(BJ) against r²SCAN+rVV10": {"on_each_member's_sign": {"agree": 2, "disagree": 0}, "on_each_pair's_order": {"agree": 1, "disagree": 0}, "mean_difference": -0.155, "mean_absolute_difference_as_percent_of_the_mean_size": 5.7, "mean_absolute_difference_in_changes_between_members_as_percent_of_their_mean_size": 2.4}, "rev-vdW-DF2 against r²SCAN+rVV10": {"on_each_member's_sign": {"agree": 2, "disagree": 0}, "on_each_pair's_order": {"agree": 1, "disagree": 0}, "mean_difference": -0.27, "mean_absolute_difference_as_percent_of_the_mean_size": 10.0, "mean_absolute_difference_in_changes_between_members_as_percent_of_their_mean_size": 31.5}, "RPBE against r²SCAN+rVV10": {"on_each_member's_sign": {"agree": 2, "disagree": 0}, "on_each_pair's_order": {"agree": 1, "disagree": 0}, "mean_difference": -0.52, "mean_absolute_difference_as_percent_of_the_mean_size": 19.2, "mean_absolute_difference_in_changes_between_members_as_percent_of_their_mean_size": 22.0}}}]}